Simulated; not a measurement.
{"formula": "NH4Br", "space_group": "P-43m", "property": "Bader charges", "method": {"name": "r²SCAN+rVV10, with Bader's analysis of the density", "program": "our DFT code", "known_error": "In our tests on over 100 crystals, our DFT code's and VASP's mean charges of an element differed by 0.01 e in the median, and by about 0.3 e at most, in perchlorates, where our DFT code's match a calculation with all the electrons."}, "notes": ["A Bader charge is not an oxidation state: in a salt it's usually smaller, and in an alloy it also counts how the atoms share the space.", "Our own script averages the atoms' charges, and gives any maximum of the density on a bond between two like atoms of a non-metal or metalloid to those atoms.", "The remaining notes are on the crystal's structure and ground state.", "In a crystal of molecules, the gap in r²SCAN+rVV10 was typically 35 to 45% narrower than by G₀W₀ in our tests."], "values": {"mean_charges_e": {"N": -1.16, "H": 0.48, "Br": -0.75}, "mean_basin_volumes_Å3": {"N": 14.8, "H": 3.0, "Br": 36.6}}, "structure": {"cell": {"a": 3.985}, "sites": [["N", "1a", 0, 0, 0], ["H", "4e", 0.1496, 0.1496, 0.1496], ["Br", "1b", 0.5, 0.5, 0.5]], "relaxed_in": "r²SCAN+rVV10", "starting_structure": "a measured one, of the deuterated compound, from the Crystallography Open Database"}, "ground_state": {"method": "r²SCAN+rVV10", "program": "our DFT code", "energy_above_hull_meV_per_atom": 0, "magnetic_order": "none"}, "run_times": {"this_property": ["Our DFT code, r²SCAN+rVV10 single point with Bader charges (6 atoms, 686 k-points): 4 s on 4 vCPUs (AMD EPYC)."]}}